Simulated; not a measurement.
{"formula": "Zr6NbZn", "space_group": "Fmmm", "property": "relaxed structure and formation energy", "method": {"name": "r²SCAN", "program": "dft", "known_error": "On alloys and other crystals with few anions or none in our tests, it missed measured formation enthalpies by 0.05 eV per atom and volumes by 1.5% on average. Its competing phases and elements may have used any of our builds. Put on one zero, their energies agreed within 0.13 meV per atom in nine of ten, but about one magnetic run in fifty ended in another state."}, "notes": ["DFT took every step of the relaxation. No distortion of lower symmetry was looked for, except any that an order of spins or orbitals brings, so the crystal may be unstable against one.", "The hull is built from a list of measured and predicted phases of these elements, in the same method. Most of those were relaxed by a learned potential and then loosely by DFT, which in a few left the potential's cell as it was.", "In our tests the cohesive energies of 22 transition metals missed by 0.4 eV per atom on average, and a compound carries its elements' errors in proportion.", "The states at the Fermi level are averaged over about 0.1 eV.", "A label such as Zr1 counts that element's sites, in the structure's order.", "The formation energy is relative to ω-Zr (lower in r²SCAN than its usual form), bcc Nb and hcp Zn.", "Our list of phases has no other structure of this formula, so none was compared."], "caution": "Some of these results are doubtful; see the notes after them.", "structure": {"cell": {"a": 6.346, "b": 8.548, "c": 12.555}, "sites": [["Zr", "8i", 0, 0, 0.2539], ["Zr", "16j", 0.25, 0.25, 0.1173], ["Nb", "4a", 0, 0, 0], ["Zn", "4b", 0, 0, 0.5]], "relaxed_in": "r²SCAN", "before_relaxation": {"source": "a calculated one from the Alexandria database", "space_group": "Fmmm", "cell": {"a": 6.443, "b": 8.39, "c": 12.699}, "sites": [["Zr", "8i", 0, 0, 0.2491], ["Zr", "16j", 0.25, 0.25, 0.117], ["Nb", "4a", 0, 0, 0], ["Zn", "4b", 0, 0, 0.5]]}}, "values": {"formation_energy_eV_per_atom": 0.044, "energy_above_hull_meV_per_atom": 124, "cohesive_energy_eV_per_atom": 5.21, "band_gap_eV": 0.0, "states_at_fermi_level_per_eV_per_atom": 1.07, "unenhanced_sommerfeld_coefficient_mJ_per_K2_per_mol_of_atoms": 2.51, "density_g_per_cm3": 6.88, "volume_Å3_per_atom": 21.28, "magnetic_order": "none", "dimensions_of_bonding": 3, "is_polar": false, "nearest_neighbours_Å": {"Zr–Zr": 2.95, "Zr–Nb": 3.04, "Zr–Zn": 3.04}, "neighbours": {"Zr1": "1 Zn at 3.09 Å, 10 Zr (4 at 3.11 and 6 at 3.17 Å) and 1 Nb at 3.19 Å [cuboctahedron]", "Zr2": "8 Zr at 2.95 to 3.33 Å, 2 Nb at 3.04 Å and 2 Zn at 3.04 Å [cuboctahedron]", "Nb": "10 Zr (8 at 3.04 and 2 at 3.19 Å) and 2 Zn at 3.17 Å [cuboctahedron]", "Zn": "10 Zr (8 at 3.04 and 2 at 3.09 Å) and 2 Nb at 3.17 Å [cuboctahedron]"}, "lowest_mixture_of_other_formulas": [{"formula": "Zr", "share_of_atoms": 0.625}, {"formula": "ZrZn", "space_group": "Pm-3m", "share_of_atoms": 0.25, "formation_energy_eV_per_atom": -0.322, "structure_is_from": "the Materials Project"}, {"formula": "Nb", "share_of_atoms": 0.125}], "energy_above_that_mixture_meV_per_atom": 124, "lower_form_from_a_second_start": {"space_group": "I4/mmm", "cell": {"a": 4.693, "c": 15.423}, "sites": [["Zr", "4e", 0, 0, 0.2451], ["Zr", "8g", 0, 0.5, 0.1129], ["Nb", "2a", 0, 0, 0], ["Zn", "2b", 0, 0, 0.5]]}}, "notes_on_the_results": {"notes": ["Started from a learned potential's guess instead, DFT relaxes the crystal into another form, with space group I4/mmm and 21.23 Å³ per atom, which is 55 meV per atom lower, and which the energy above the hull doesn't count.", "Neighbours in that form: Zr1 has 12 Zr (4 at 3.11, 4 at 3.21 and 4 at 3.32 Å). Zr2 has 2 Nb at 2.92 Å, 2 Zn at 2.92 Å and 9 Zr at 3.11 to 3.48 Å. Nb has 8 Zr at 2.92 Å and 4 Zn at 3.32 Å. Zn has 8 Zr at 2.92 Å and 4 Nb at 3.32 Å [distorted cuboctahedron].", "The other values and the later notes are of the crystal, and not of that form.", "No lower state came from starting with parallel or opposed spins."]}, "run_times": {"relaxation_and_ground_state": ["The learned potential PET-MAD, first guess at the structure, which DFT may not use (8 atoms): 11 s on 4 vCPUs (AMD EPYC).", "r²SCAN single point, 31 runs: from 7 s (8 atoms, 256 k-points, light settings) to 32 s (8 atoms, 243 k-points, spin-polarised, light settings) on 4 vCPUs, summing to 9.4 min.", "r²SCAN single point, 3 runs (16 atoms, spin-polarised, light settings): from 13 s (96 k-points) to 21 s (144 k-points) on 16 vCPUs (AMD EPYC), summing to 48 s.", "r²SCAN relaxation, 5 runs (8 atoms): from 11 s (245 k-points, 6 steps) to 20 s (243 k-points, spin-polarised, 6 steps) on 16 vCPUs (AMD EPYC), summing to 72 s.", "r²SCAN relaxation (8 atoms, 5×5×5 k-mesh, 7 steps): 20 s on 4 vCPUs (AMD EPYC).", "r²SCAN single point with band energies (8 atoms, 288 k-points, bands at 251 k-points): 11 s on 16 vCPUs (AMD EPYC).", "Together these used 75 vCPU-minutes."]}}